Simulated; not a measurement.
{"formula": "CuAu5Si", "space_group": "P4/mmm", "property": "Mössbauer parameters", "of": {"nucleus": "197Au"}, "method": {"name": "r²SCAN", "program": "dft", "known_error": "Those of linear gold(I) were 11 to 38% too small, and those of square-planar gold(III) up to 1.9 mm/s off, most of all where the measured one is near zero."}, "notes": ["Spin–orbit coupling is left out, which can move the gradients at and beside Au. In our tests it moved some heavy elements' by next to nothing, and Bi's in Bi₂Se₃ by over half."], "caution": "Some of these results are doubtful; see the notes after them.", "values": {"sites": {"Au1": {"isomer_shift_mm_per_s": null, "quadrupole_splitting_mm_per_s": 0.11, "Vzz_1e21_V_per_m2": 1.04, "asymmetry": 0, "Vzz_axis": "along c"}, "Au2": {"isomer_shift_mm_per_s": null, "quadrupole_splitting_mm_per_s": 0.57, "Vzz_1e21_V_per_m2": 5.06, "asymmetry": 0.65, "Vzz_axis": "at right angles to c"}}}, "structure": {"cell": {"a": 4.145, "c": 6.859}, "sites": [["Cu", "1a", 0, 0, 0], ["Au", "1c", 0.5, 0.5, 0], ["Au", "4i", 0, 0.5, 0.2837], ["Si", "1d", 0.5, 0.5, 0.5]], "relaxed_in": "r²SCAN", "starting_structure": "a calculated one from the Open Quantum Materials Database"}, "ground_state": {"method": "r²SCAN", "program": "dft", "energy_above_hull_meV_per_atom": 33, "magnetic_order": "none"}, "notes_on_the_results": {"notes": ["The parameters are for atoms at rest. Velocities are for the γ ray of 77.3 keV. The splitting has the sign of eQVzz, for the ground level's tabulated quadrupole moment Q of +547 mb (Stone, IAEA, INDC(NDS)-0833, 2021). A site's number counts its element's sites in the structure's order.", "At Au1 the isomer shift comes out as +0.18 mm/s.", "At Au1, a coarser mesh of k-points changes the quadrupole splitting by 0.02 mm/s.", "At Au2 the isomer shift comes out as +1.38 mm/s.", "By Löwdin's projections in the DFT code, Au1's d orbitals hold 9.73 electrons, and dxy + dx²−y² − (dxz + dyz)/2 − dz² is +0.03, with z along the axis of Vzz; Au2's d orbitals hold 9.68 electrons, and dxy + dx²−y² − (dxz + dyz)/2 − dz² is −0.10, with z along the axis of Vzz. These counts move charge from anions to cations, so they compare only between sites with like neighbours, and to about 0.03 electron. A positive imbalance makes Vzz more positive, but uneven p orbitals, which aren't counted, often outweigh it.", "The isomer shift is against a source in Pt, from the density at the nucleus by a straight line that is fitted to the measured shifts of 12 sites. It misses those by nearly a fifth of their range, so the shift isn't given as a value."]}, "run_times": {"this_property": ["r²SCAN single point with electric field gradients (7 atoms, 3,200 k-points): 1.9 min on 4 vCPUs (Intel Xeon).", "r²SCAN single point with electric field gradients on a coarser k-mesh as a check (7 atoms, 1,536 k-points): 44 s on 4 vCPUs (Intel Xeon).", "r²SCAN single point (7 atoms, 720 k-points): 23 s on 4 vCPUs (AMD EPYC).", "Together these used 12 vCPU-minutes."]}}